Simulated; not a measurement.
{"formula": "C15H8OCl4", "space_group": "P1", "property": "orbital make-up of the electronic states", "method": {"name": "r²SCAN+rVV10, with Löwdin's projections of the states", "program": "our DFT code", "known_error": "In our tests on 61 crystals, our DFT code and VASP agreed within 0.05 eV on a centre and 1 point on a share nine times in ten, but another choice of orbitals often changes a share by 10 to 60% of itself, and typically moves a centre by 0.1 eV, or by 0.3 for an early metal's d and 0.7 for a metal's p."}, "notes": ["Our DFT code projects the states on free atoms' orbitals, made orthogonal by Löwdin's method, and our own script averages over energy, so counts and shares are approximate.", "A shell's centre is the mean energy of the middle 80% of its filled states, over all its element's atoms, and its marks are the means around their 10% and 90% points. Its count includes its share of the bonds, so a formally empty shell has one too.", "What a shell has below the lowest energy that is counted, as in the 2s bands of N, O and F, is left out, so its count can be short.", "Energies are from the valence-band top, and states are counted down to −12 eV. A shell may have gaps between its marks, so its centre is a mean and needn't be a level. Weight in a distant band can pull a mark far out, and the centre too.", "The shares of the highest filled and the lowest empty state are means over any states that are degenerate with them. Those within 0.3 eV can differ, since a flatter band nearby can outweigh that state.", "The rest of the states lies in shells that aren't named, such as most elements' outer s, or in no orbital, as between the atoms.", "The remaining notes are on the crystal's structure and ground state.", "In a crystal of molecules, the gap in r²SCAN+rVV10 was typically 35 to 45% narrower than by G₀W₀ in our tests."], "structure": {"cell": {"a": 3.724, "b": 6.7, "c": 13.606, "alpha": 98.74, "beta": 97.06, "gamma": 92.32}, "sites": [["C", "1a", 0, 0, 0], ["C", "1a", 0.0126, 0.8698, 0.4639], ["C", "1a", 0.0906, 0.864, 0.2619], ["C", "1a", 0.1249, 0.8446, 0.1519], ["C", "1a", 0.1561, 0.0432, 0.4336], ["C", "1a", 0.1936, 0.0377, 0.332], ["C", "1a", 0.6126, 0.4728, 0.9249], ["C", "1a", 0.6407, 0.4365, 0.8228], ["C", "1a", 0.7251, 0.3296, 0.9831], ["C", "1a", 0.7833, 0.2618, 0.7784], ["C", "1a", 0.8694, 0.1507, 0.9411], ["C", "1a", 0.8978, 0.1207, 0.838], ["C", "1a", 0.9134, 0.6951, 0.3951], ["C", "1a", 0.9544, 0.6934, 0.2955], ["C", "1a", 0.9788, 0.0018, 0.0984], ["H", "1a", 0.1306, 0.8749, 0.9608], ["H", "1a", 0.4992, 0.6085, 0.9588], ["H", "1a", 0.7002, 0.3598, 0.0624], ["H", "1a", 0.8066, 0.2385, 0.6991], ["H", "1a", 0.8042, 0.5631, 0.4209], ["H", "1a", 0.8461, 0.1205, 0.1409], ["H", "1a", 0.8774, 0.559, 0.2407], ["H", "1a", 1.0153, 0.9848, 0.8052], ["O", "1a", 0.2604, 0.6939, 0.1123], ["Cl", "1a", 0.2841, 0.2574, 0.5193], ["Cl", "1a", 0.3841, 0.2496, 0.2952], ["Cl", "1a", 0.4874, 0.6121, 0.7485], ["Cl", "1a", 0.9527, 0.8667, 0.587]], "relaxed_in": "r²SCAN+rVV10", "starting_structure": "a measured one from the Crystallography Open Database"}, "values": {"filled_shells": {"C 2p": {"electrons_per_atom": 2.7, "centre_eV": -5.02, "lower_mark_eV": -9.6, "upper_mark_eV": -1.0}, "H 1s": {"electrons_per_atom": 0.7, "centre_eV": -5.83, "lower_mark_eV": -9.8, "upper_mark_eV": -3.2}, "O 2p": {"electrons_per_atom": 4.6, "centre_eV": -3.23, "lower_mark_eV": -6.6, "upper_mark_eV": -0.6}, "Cl 3p": {"electrons_per_atom": 5.0, "centre_eV": -3.53, "lower_mark_eV": -6.9, "upper_mark_eV": -1.6}}, "shares_within_0.3_eV_of_the_valence_band_top_percent": {"C 2p": 77, "Cl 3p": 14, "O 2p": 8, "the rest": 1}, "shares_within_0.3_eV_of_the_conduction_band_bottom_percent": {"C 2p": 77, "O 2p": 16, "Cl 3p": 3, "the rest": 4}, "shares_of_the_highest_filled_state_percent": {"C 2p": 81, "Cl 3p": 13, "O 2p": 6, "the rest": 1}, "shares_of_the_lowest_empty_state_percent": {"C 2p": 75, "O 2p": 16, "Cl 3p": 4, "the rest": 5}}, "ground_state": {"method": "r²SCAN+rVV10", "program": "our DFT code", "energy_above_hull_meV_per_atom": 252, "magnetic_order": "none"}, "notes_on_the_results": {"notes": ["The remaining notes are on the crystal's structure and ground state.", "Its volume ends 7% smaller than in the measured structure from which it began. The calculation leaves out thermal and zero-point expansion."]}, "run_times": {"this_property": ["Our DFT code, r²SCAN+rVV10 single point with density of states (28 atoms, 84 k-points, 675-point k-mesh for the density of states): 2.0 min on 16 vCPUs (AMD EPYC)."]}}